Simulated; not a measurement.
{"subject": "A step of wet etching: the Al–N bond of Al(NH₂)₂(NH₃)–NHAl(NH₂)₂(NH₃), attacked in water by HF, with 3 further water molecules", "context": "The cluster is a free molecule that stands for one site of AlN, with no lattice to hold it. A metal starts with at most four neighbours here, fewer than it has in many solids, and so may react far more easily than its film. Its levels include its uptake of water, which is taken to be fast, so they aren't like for like with a nonmetal's. It can take up only the case's own few waters, which it shares with any second metal, so it may still have too few. The etchant is met in dilute HF. Clusters and etchants are crossed systematically, so this needn't be a workable etch, and one step's rate isn't a film's etch rate.", "cluster_smiles": "[NH2][Al]([NH2])(<-[NH3])[NH:2][Al:1]([NH2])([NH2])<-[NH3]", "etchant_smiles": "[FH:3]", "numbered_atoms": "1 is the centre, 2 leaves it, and 3 or an atom like it attacks. Protons on N, O, S and halogens are free to move, so the names are of the starting forms.", "total_charge": 0, "method": {"search": "A learned potential (OrbMol-v2), with a correction for the solvent that we fitted to DFT, searched at random for the complexes, intermediates and saddles, with protons passing directly or by way of the other molecules. It kept only paths on which the named etchant breaks the named bond, though a water may bind the centre too, and which leave the cluster's other bonds whole. So an attack by another of the molecules, on another bond or on a capping group may be faster. It also left out structures with a further bridge to a metal, which can be much lower. Most of that search ran on a quicker network that we taught to copy the potential, which then refined the lowest. A second search tried more of the waters on each metal, and other ways of sharing them and their protons, at the minima and saddles of the likelier paths, and a third did so again at those that then seemed to decide the barrier. DFT converged those that seemed clearly lower, and ωB97M-V chose among them. B3LYP-D4 binds each of a metal's ligands about 10 kJ/mol more weakly than ωB97M-V. That, and its liking for H₃O⁺, were then allowed for in choosing those forms, the paths and the side wells. All structures are closed shells, so no path by way of radicals, or of the solid's own electrons and holes, was searched.", "structures_and_vibrations": "B3LYP-D4 in PySCF, in a C-PCM continuum of water with SMD's radii (but at least 2 Å for metals), then converged the lowest candidates, followed each saddle downhill to both its ends by relaxations in short steps, and gave the vibrations, by differences of its forces. Its basis is def2-SVP on H to F, and def2-TZVP on heavier atoms without the main groups' f functions, with diffuse functions on N, chalcogens and halogens. Every structure, vibration and energy here is from DFT or beyond. ", "energies": "Final energies are single points by PySCF, in the def2-TZVPD basis with density fitting, in SMD's continuum of water at 25 °C, with SMD18's radii for Br and I and at least 2 Å for each metal. Elements past Kr have def2's scalar-relativistic core potentials, and there is no other relativity, no spin–orbit coupling and no counterpoise correction. The second continuum is C-PCM, with 1.2 times the van der Waals radii (1.32 Å for H, and at least 2.4 Å for metals) and no surface tensions. The values in a vacuum are on the same structures. There most ions with two or more negative charges don't bind their last electrons, which only the basis holds in. CCSD(T) is a composite estimate of its basis limit in a vacuum, with ωB97M-V's solvation energy added: Hartree–Fock in quadruple zeta, MP2's correlation extrapolated from triple and quadruple zeta (both by PySCF), and Psi4's DLPNO-CCSD(T) less its local MP2 in triple zeta, with its normal cut-offs, but for a tight one on pairs and looser ones on triples. The bases are jun-cc-pV(n+d)Z for H, B to F and Al to Cl, cc-pwCVnZ for the d block, and aug-cc-pwCVnZ less its highest diffuse shell for the heavier p block, with core potentials from Cu on. The d block's outer cores and the heavier p block's d shells are correlated, and other cores are frozen. On 14 small reactions of ours, the local approximation was 0.014 eV (0.6% of their mean size) from canonical CCSD(T) on average, and at most 0.04 eV (3%), and bound every complex a little too weakly.", "charges_and_bond_orders": "Charges, Wiberg's bond orders (both in intrinsic atomic orbitals) and frontier levels are ωB97M-V's in SMD. Atoms are numbered by their lines in that point's own structure, and angles are in degrees.", "free_energies": "A free energy adds to each method's energy the zero-point and thermal terms of a rigid rotor and harmonic oscillator, with Grimme's free-rotor entropy for soft modes, at 1 mol/L. Each state is the lowest arrangement that was found for it, with no symmetry number or entropy of conformers, so values are for one bond. Changes of conformer and of hydrogen bonds, the moves of protons away from an intermediate's centre or within the reactants' and products' complexes, and a metal's uptake of water are all taken to be fast.", "barriers_and_rates": "The barrier is the largest rise in free energy along the path, from the separate reactants, their complex, or any intermediate that is reached before that rise's top. B3LYP-D4, with estimated thermal terms, judges which minima off the path are so reached. But where such a minimum seemed deep enough to raise the barrier, and its way in lay within about 30 kJ/mol of that top, ωB97M-V at 25 °C settles it for all methods. Every method's barrier is along the path that is lowest by ωB97M-V, which needn't be its own lowest. Rates are Eyring's, with no tunnelling or recrossing. The continuum is that of pure water at 25 °C at every temperature, which is a rough stand-in for a hot or concentrated bath, and its own entropy is counted in the energy. Bringing molecules together costs a gas's entropy here, so a barrier from the separate reactants probably grows too fast with temperature, by roughly 15 kJ/mol in 100 K, and these rates give no reliable activation energy."}, "known_errors": "These calculations missed their check against measurements, in every method. On 31 measured rates of molecules in water, ωB97M-V's barriers are 13 kJ/mol (17%) off on average, which is over a hundredfold in rate. It orders 49 of 53 clearly different pairs of molecules' rates rightly, but its differences are about as far off as the measured ones are large. Against 19 etch rates of Si, Ge and their compounds, each taken as one site's barrier, it's 27 kJ/mol (30%) off, and orders only 16 of 21 clear pairs rightly, so it doesn't predict selectivities. Its 22 activation energies are 30 kJ/mol (51%) too low on average. No molecule tested an oxidation, fluoride's attack on Si, or any bond of Si or Ge but Si–O, and nothing tested HfO₂, ZrO₂, a low-k film or any III–V compound but AlN. For metals, ωB97M-V's barriers are 15 kJ/mol (29%) too low on average for eight exchanges on dissolved Al and Ga. Against nine etch rates of metals' oxides they are 44 (54%) too low, and order only 8 of 14 clear pairs rightly. In our own tests, three new searches in place of the one, with an earlier and less thorough way of following them up, moved 102 barriers by 4 kJ/mol (6%) on average, 13 of them by over 10, and by at most 26. Converging and vibrating the structures again in a triple-zeta basis on every atom moved 21 smaller cases' barriers by 1.2 kJ/mol (1.4%) on average, and by at most 4. The forces leave out the grid's response. Adding it, on a finer grid, moved 34 structures' free energies by 0.3 kJ/mol on average (0.4% of a typical barrier), and by at most 3.", "separate_reactants": {"about": "The zero of every level is the cluster alone at 1 mol/L, and the etchant together with its waters at 1 mol/L, each in the continuum. The cluster's form has NH₂(Al) and NH₂(Al)(Al) in place of the named form's NH(Al)(Al) and NH₃(Al), since none was found that is clearly lower by ωB97M-V. Its metal has taken up no more water there, so the other levels include any that it then binds.", "cluster": {"centre": "Al6", "centre's_charge": 1.43, "centre's_neighbours": [{"atoms": "Al6–N5", "group": "NH₂(Al), which leaves", "length_ang": 1.919, "bond_order": 0.46, "charge": -1.05, "hydrogen_bonds_accepted": 0}, {"atoms": "Al6–N7", "group": "NH₂", "length_ang": 1.812, "bond_order": 0.75, "charge": -1.11, "hydrogen_bonds_accepted": 0, "angle_from_the_leaving_atom": 119}, {"atoms": "Al6–N8", "group": "NH₂", "length_ang": 1.807, "bond_order": 0.75, "charge": -1.11, "hydrogen_bonds_accepted": 0, "angle_from_the_leaving_atom": 107}, {"atoms": "Al6–N9", "group": "NH₃", "length_ang": 1.961, "bond_order": 0.4, "charge": -0.84, "hydrogen_bonds_accepted": 0, "angle_from_the_leaving_atom": 98}], "highest_filled_eV": -8.547, "lowest_empty_eV": 0.521}, "etchant_with_its_waters": {"molecules": "HF + 3 H₂O", "highest_filled_eV": -11.694}}, "mechanism": "binding first: the metal takes a new group, beside its waters or in place of one, and the bond breaks afterwards", "lowest_path_found": [{"point": "the reactants' complex", "molecules": "Al₂H₂₂N₇O₃⁺ + F⁻", "free_energy_at_25_C_kJ_per_mol": {"ωB97M-V": -260.5, "PBE0-D3(BJ)": -249.2, "r²SCAN-D4": -264.8, "LC-ωPBE-D3(BJ)": -268.4, "ωB97M-V in C-PCM": -239.3}, "energy_without_thermal_terms_by_ωB97M-V_kJ_per_mol": -364.8, "centre": "Al6", "centre's_charge": 1.39, "centre's_neighbours": [{"atoms": "Al6–N5", "group": "NH₂(Al), which leaves", "length_ang": 2.049, "bond_order": 0.39, "charge": -1.01, "hydrogen_bonds_accepted": 0}, {"atoms": "Al6–N7", "group": "NH₃", "length_ang": 2.118, "bond_order": 0.32, "charge": -0.79, "hydrogen_bonds_accepted": 0, "angle_from_the_leaving_atom": 88}, {"atoms": "Al6–N8", "group": "NH₃", "length_ang": 2.05, "bond_order": 0.36, "charge": -0.82, "hydrogen_bonds_accepted": 0, "angle_from_the_leaving_atom": 91}, {"atoms": "Al6–N9", "group": "NH₃", "length_ang": 2.093, "bond_order": 0.34, "charge": -0.81, "hydrogen_bonds_accepted": 0, "angle_from_the_leaving_atom": 87}, {"atoms": "Al6–O12", "group": "OH", "length_ang": 1.867, "bond_order": 0.52, "charge": -1.02, "hydrogen_bonds_accepted": 0, "angle_from_the_leaving_atom": 174}, {"atoms": "Al6–O13", "group": "OH", "length_ang": 1.861, "bond_order": 0.51, "charge": -0.98, "hydrogen_bonds_accepted": 1, "angle_from_the_leaving_atom": 88}], "imaginary_modes_counted_as_real_per_cm": ["62i"]}, {"point": "saddle 1", "what": "Between the two ends of its descents, Al6–F10 forms.", "unstable_mode_per_cm": "144i", "that_mode_mostly_changes": ["Al6–F10"], "free_energy_at_25_C_kJ_per_mol": {"ωB97M-V": -218.2, "PBE0-D3(BJ)": -198.5, "r²SCAN-D4": -220.2, "LC-ωPBE-D3(BJ)": -221.6, "ωB97M-V in C-PCM": -186.8}, "energy_without_thermal_terms_by_ωB97M-V_kJ_per_mol": -319.5, "centre": "Al6", "centre's_charge": 1.39, "centre's_neighbours": [{"atoms": "Al6–N5", "group": "NH₂(Al), which leaves", "length_ang": 1.975, "bond_order": 0.45, "charge": -1.0, "hydrogen_bonds_accepted": 0}, {"atoms": "Al6–N7", "group": "NH₂", "length_ang": 1.894, "bond_order": 0.59, "charge": -1.08, "hydrogen_bonds_accepted": 1, "angle_from_the_leaving_atom": 92}, {"atoms": "Al6–N8", "group": "NH₃", "length_ang": 2.069, "bond_order": 0.34, "charge": -0.8, "hydrogen_bonds_accepted": 0, "angle_from_the_leaving_atom": 159}, {"atoms": "Al6–N9", "group": "NH₃", "length_ang": 2.069, "bond_order": 0.35, "charge": -0.79, "hydrogen_bonds_accepted": 0, "angle_from_the_leaving_atom": 90}, {"atoms": "Al6–F10", "group": "F", "length_ang": 2.583, "bond_order": 0.15, "charge": -0.77, "hydrogen_bonds_accepted": 1, "angle_from_the_leaving_atom": 90}, {"atoms": "Al6–O13", "group": "OH", "length_ang": 1.83, "bond_order": 0.56, "charge": -1.02, "hydrogen_bonds_accepted": 0, "angle_from_the_leaving_atom": 102}]}, {"point": "intermediate 1", "what": "an intermediate with the bond whole, and a new group other than water on the metal", "molecules": "Al₂H₂₂N₇O₃F", "free_energy_at_25_C_kJ_per_mol": {"ωB97M-V": -266.7, "PBE0-D3(BJ)": -246.1, "r²SCAN-D4": -269.5, "LC-ωPBE-D3(BJ)": -268.0, "ωB97M-V in C-PCM": -239.9}, "energy_without_thermal_terms_by_ωB97M-V_kJ_per_mol": -358.9, "centre": "Al6", "centre's_charge": 1.39, "centre's_neighbours": [{"atoms": "Al6–N5", "group": "NH₂(Al), which leaves", "length_ang": 2.024, "bond_order": 0.41, "charge": -1.0, "hydrogen_bonds_accepted": 0}, {"atoms": "Al6–N7", "group": "NH₂", "length_ang": 1.937, "bond_order": 0.5, "charge": -1.08, "hydrogen_bonds_accepted": 1, "angle_from_the_leaving_atom": 98}, {"atoms": "Al6–N8", "group": "NH₃", "length_ang": 2.175, "bond_order": 0.3, "charge": -0.78, "hydrogen_bonds_accepted": 0, "angle_from_the_leaving_atom": 170}, {"atoms": "Al6–N9", "group": "NH₃", "length_ang": 2.133, "bond_order": 0.31, "charge": -0.78, "hydrogen_bonds_accepted": 0, "angle_from_the_leaving_atom": 89}, {"atoms": "Al6–F10", "group": "F", "length_ang": 1.847, "bond_order": 0.43, "charge": -0.72, "hydrogen_bonds_accepted": 0, "angle_from_the_leaving_atom": 89}, {"atoms": "Al6–O13", "group": "OH", "length_ang": 1.873, "bond_order": 0.48, "charge": -0.99, "hydrogen_bonds_accepted": 1, "angle_from_the_leaving_atom": 95}]}, {"point": "saddle 2", "what": "Between the two ends of its descents, Al6–N5 breaks.", "unstable_mode_per_cm": "177i", "that_mode_mostly_changes": ["N5–Al6"], "free_energy_at_25_C_kJ_per_mol": {"ωB97M-V": -221.0, "PBE0-D3(BJ)": -200.8, "r²SCAN-D4": -223.1, "LC-ωPBE-D3(BJ)": -218.5, "ωB97M-V in C-PCM": -195.7}, "energy_without_thermal_terms_by_ωB97M-V_kJ_per_mol": -314.0, "centre": "Al6", "centre's_charge": 1.42, "centre's_neighbours": [{"atoms": "Al6–N5", "group": "NH₂(Al), which leaves", "length_ang": 2.819, "bond_order": 0.14, "charge": -1.04, "hydrogen_bonds_accepted": 1}, {"atoms": "Al6–N7", "group": "NH₃", "length_ang": 2.055, "bond_order": 0.35, "charge": -0.81, "hydrogen_bonds_accepted": 0, "angle_from_the_leaving_atom": 92}, {"atoms": "Al6–N8", "group": "NH₂", "length_ang": 1.889, "bond_order": 0.58, "charge": -1.08, "hydrogen_bonds_accepted": 1, "angle_from_the_leaving_atom": 81}, {"atoms": "Al6–N9", "group": "NH₃", "length_ang": 2.095, "bond_order": 0.33, "charge": -0.79, "hydrogen_bonds_accepted": 0, "angle_from_the_leaving_atom": 82}, {"atoms": "Al6–F10", "group": "F", "length_ang": 1.778, "bond_order": 0.48, "charge": -0.7, "hydrogen_bonds_accepted": 0, "angle_from_the_leaving_atom": 171}, {"atoms": "Al6–O13", "group": "OH", "length_ang": 1.828, "bond_order": 0.53, "charge": -1.04, "hydrogen_bonds_accepted": 0, "angle_from_the_leaving_atom": 74}]}, {"point": "the products' complex", "molecules": "AlH₁₁N₃O₂F + AlH₁₁N₄O", "free_energy_at_25_C_kJ_per_mol": {"ωB97M-V": -280.3, "PBE0-D3(BJ)": -259.6, "r²SCAN-D4": -284.0, "LC-ωPBE-D3(BJ)": -277.5, "ωB97M-V in C-PCM": -259.3}, "energy_without_thermal_terms_by_ωB97M-V_kJ_per_mol": -370.6, "centre": "Al6", "centre's_charge": 1.43, "centre's_neighbours": [{"atoms": "Al6–N5", "group": "NH₂(Al), which leaves", "length_ang": 6.496, "bond_order": 0, "charge": -1.11, "hydrogen_bonds_accepted": 0}, {"atoms": "Al6–N7", "group": "NH₃", "length_ang": 2.11, "bond_order": 0.31, "charge": -0.79, "hydrogen_bonds_accepted": 0}, {"atoms": "Al6–N8", "group": "NH₃", "length_ang": 2.076, "bond_order": 0.34, "charge": -0.8, "hydrogen_bonds_accepted": 0}, {"atoms": "Al6–N9", "group": "NH₃", "length_ang": 2.07, "bond_order": 0.34, "charge": -0.8, "hydrogen_bonds_accepted": 0}, {"atoms": "Al6–F10", "group": "F", "length_ang": 1.832, "bond_order": 0.41, "charge": -0.69, "hydrogen_bonds_accepted": 1}, {"atoms": "Al6–O12", "group": "OH", "length_ang": 1.856, "bond_order": 0.5, "charge": -1.04, "hydrogen_bonds_accepted": 0}, {"atoms": "Al6–O13", "group": "OH", "length_ang": 1.856, "bond_order": 0.52, "charge": -1.03, "hydrogen_bonds_accepted": 0}]}], "barrier": {"at_25_C_kJ_per_mol": {"ωB97M-V": 45.7, "PBE0-D3(BJ)": 50.7, "r²SCAN-D4": 46.4, "LC-ωPBE-D3(BJ)": 49.8, "ωB97M-V in C-PCM": 52.5}, "range_over_the_methods_kJ_per_mol": 6.8, "that_range_as_percent_of_ωB97M-V's_barrier": 15, "by_ωB97M-V_it_runs": "from intermediate 1 to saddle 2", "its_parts_by_ωB97M-V_kJ_per_mol": {"energy_in_a_vacuum": 72.9, "the_continuum": -28.1, "zero_point_energy": -1.6, "thermal_enthalpy": -1.7, "minus_T_times_entropy": 4.2}, "the_same_rise_by_the_structures'_B3LYP-D4_kJ_per_mol": 45.4}, "rates": [{"celsius": 25, "barrier_by_ωB97M-V_kJ_per_mol": 45.7, "log10_of_the_rate_per_second_with_1_mol_per_L_of_etchant": {"ωB97M-V": 4.8, "PBE0-D3(BJ)": 3.9, "r²SCAN-D4": 4.7, "LC-ωPBE-D3(BJ)": 4.1, "ωB97M-V in C-PCM": 3.6}}, {"celsius": 80, "barrier_by_ωB97M-V_kJ_per_mol": 46.4, "log10_of_the_rate_per_second_with_1_mol_per_L_of_etchant": {"ωB97M-V": 6.0, "PBE0-D3(BJ)": 5.4, "r²SCAN-D4": 5.9, "LC-ωPBE-D3(BJ)": 5.5, "ωB97M-V in C-PCM": 5.1}}], "other_minima": [{"point": "intermediate 2", "what": "an intermediate with the bond whole, and a new group other than water on the metal", "molecules": "Al₂H₂₂N₇O₃F", "free_energy_at_25_C_kJ_per_mol": {"ωB97M-V": -262.6, "PBE0-D3(BJ)": -241.4, "r²SCAN-D4": -265.1, "LC-ωPBE-D3(BJ)": -263.1, "ωB97M-V in C-PCM": -236.4}, "energy_without_thermal_terms_by_ωB97M-V_kJ_per_mol": -357.8, "centre": "Al6", "centre's_charge": 1.42, "centre's_neighbours": [{"atoms": "Al6–N5", "group": "NH₂(Al), which leaves", "length_ang": 1.991, "bond_order": 0.43, "charge": -1.0, "hydrogen_bonds_accepted": 0}, {"atoms": "Al6–N7", "group": "NH₃", "length_ang": 2.048, "bond_order": 0.34, "charge": -0.82, "hydrogen_bonds_accepted": 0, "angle_from_the_leaving_atom": 92}, {"atoms": "Al6–N8", "group": "NH₃", "length_ang": 2.072, "bond_order": 0.34, "charge": -0.81, "hydrogen_bonds_accepted": 0, "angle_from_the_leaving_atom": 87}, {"atoms": "Al6–N9", "group": "NH₃", "length_ang": 2.127, "bond_order": 0.32, "charge": -0.79, "hydrogen_bonds_accepted": 0, "angle_from_the_leaving_atom": 173}, {"atoms": "Al6–F10", "group": "F", "length_ang": 1.818, "bond_order": 0.45, "charge": -0.71, "hydrogen_bonds_accepted": 0, "angle_from_the_leaving_atom": 94}, {"atoms": "Al6–O13", "group": "OH", "length_ang": 1.863, "bond_order": 0.52, "charge": -1.03, "hydrogen_bonds_accepted": 0, "angle_from_the_leaving_atom": 97}]}], "ways_into_side_wells": [{"from": "intermediate 1", "to": "intermediate 2", "point": "saddle 3", "what": "Between the two ends of its descents, H35 moves from O12 to N7.", "unstable_mode_per_cm": "189i", "that_mode_mostly_changes": ["N7–H35", "O12–H35"], "free_energy_at_25_C_kJ_per_mol": {"ωB97M-V": -233.9, "PBE0-D3(BJ)": -225.8, "r²SCAN-D4": -245.5, "LC-ωPBE-D3(BJ)": -238.5, "ωB97M-V in C-PCM": -212.4}, "energy_without_thermal_terms_by_ωB97M-V_kJ_per_mol": -324.8, "centre": "Al6", "centre's_charge": 1.4, "centre's_neighbours": [{"atoms": "Al6–N5", "group": "NH₂(Al), which leaves", "length_ang": 2.052, "bond_order": 0.38, "charge": -1.01, "hydrogen_bonds_accepted": 0}, {"atoms": "Al6–N7", "group": "NH₂", "length_ang": 1.962, "bond_order": 0.47, "charge": -0.99, "hydrogen_bonds_accepted": 1, "angle_from_the_leaving_atom": 92}, {"atoms": "Al6–N8", "group": "NH₃", "length_ang": 2.136, "bond_order": 0.31, "charge": -0.79, "hydrogen_bonds_accepted": 0, "angle_from_the_leaving_atom": 176}, {"atoms": "Al6–N9", "group": "NH₃", "length_ang": 2.089, "bond_order": 0.33, "charge": -0.8, "hydrogen_bonds_accepted": 0, "angle_from_the_leaving_atom": 94}, {"atoms": "Al6–F10", "group": "F", "length_ang": 1.845, "bond_order": 0.41, "charge": -0.69, "hydrogen_bonds_accepted": 1, "angle_from_the_leaving_atom": 90}, {"atoms": "Al6–O13", "group": "OH", "length_ang": 1.872, "bond_order": 0.52, "charge": -1.03, "hydrogen_bonds_accepted": 0, "angle_from_the_leaving_atom": 93}], "other_changing_bonds": [{"atoms": "N7–H35", "length_ang": 1.453, "bond_order": 0.32}, {"atoms": "O12–H35", "length_ang": 1.112, "bond_order": 0.54}]}], "net_reaction": {"about": "That bond's reaction with the neutral reagent, between separate molecules in the continuum with no explicit water, each at 1 mol/L but for water, which is pure. The form of [NH2][Al]([NH2])(<-[NH3])[NH][Al]([NH2])([NH2])<-[NH3] that is used has NH₂(Al) and NH₂(Al)(Al) in place of the named form's NH(Al)(Al) and NH₃(Al), since none was found that is clearly lower by ωB97M-V. Against eight measured equilibria, ωB97M-V's net reactions are 28 kJ/mol (109%) too favourable for the four in which HF replaces a borate's OH, and 6 (47%) off on average for the rest. Against the NBS tables (Wagman et al., J. Phys. Chem. Ref. Data 11, Suppl. 2, 1982), ωB97M-V in SMD hydrates a lone HF 14 kJ/mol (43%) too weakly, and a water 4 kJ/mol (16%) too strongly, which by itself makes the side with HF too high.", "smiles": "F + [NH2][Al]([NH2])(<-[NH3])[NH][Al]([NH2])([NH2])<-[NH3] >> [NH2][Al]([NH2])(<-[NH3])[F] + [NH2][Al]([NH2])([NH2])<-[NH3]", "free_energy_at_25_C_kJ_per_mol": {"ωB97M-V": -115.7, "PBE0-D3(BJ)": -105.7, "r²SCAN-D4": -115.0, "LC-ωPBE-D3(BJ)": -110.7, "CCSD(T)": -118.2, "ωB97M-V in C-PCM": -116.4}, "energy_without_thermal_terms_by_ωB97M-V_kJ_per_mol": -98.3}, "other_saddles_or_held_points": {"about": "These are the structures' own B3LYP-D4 energies, with no thermal terms, above the reactants' complex. None is on the paths above.", "list": [{"between": ["the products' complex", "intermediate 2"], "is_a_saddle": true, "energy_kJ_per_mol": 68.6, "changing_bonds_ang": ["N–Al 3.14"]}, {"between": ["the reactants' complex", "intermediate 2"], "is_a_saddle": true, "energy_kJ_per_mol": 81.4, "changing_bonds_ang": ["Al–F 2.88"]}]}, "starts_in_the_search": 11274, "series": ["M(NH₂)₂(NH₃)–NHM(NH₂)₂(NH₃), in which what changes is the element M", "Al(NH₂)₂(NH₃)–NHAl(NH₂)₂(NH₃) with each etchant"], "structures_ang": {"the separate cluster": ["N -0.288 0.144 -3.298", "Al -0.572 0.514 -1.523", "N -0.086 2.144 -0.761", "N -2.333 0.245 -1.113", "N 0.661 -0.712 -0.620", "Al 0.566 -0.879 1.289", "N 1.920 -1.716 2.155", "N -1.065 -1.556 1.669", "N 0.776 1.016 1.747", "H -0.807 0.620 -4.036", "H 0.639 -0.074 -3.661", "H 0.790 2.569 -1.072", "H -0.787 2.887 -0.780", "H -2.863 -0.549 -1.466", "H 1.614 -0.431 -0.881", "H -2.744 0.535 -0.227", "H 0.549 -1.642 -1.037", "H 2.840 -1.302 2.295", "H 2.007 -2.729 2.211", "H -1.889 -1.361 1.104", "H -1.352 -1.898 2.584", "H 0.412 1.588 0.933", "H 0.258 1.290 2.587", "H 1.750 1.297 1.901"], "the reactants' complex": ["N 2.362 -0.092 1.456", "Al 0.830 -1.127 1.418", "N -0.075 0.108 2.811", "N 1.683 -2.298 -0.088", "N -0.609 -0.758 0.172", "Al -0.487 0.595 -1.362", "N -1.982 -0.518 -2.367", "N 0.765 1.789 -0.263", "N -2.089 1.597 -0.461", "F -0.909 2.593 1.858", "O 0.537 -2.524 2.513", "O -0.576 1.829 -2.759", "O 0.892 -0.425 -2.082", "H 3.246 -0.396 1.051", "H 2.570 0.554 2.216", "H -0.357 1.050 2.460", "H -0.926 -0.324 3.182", "H 1.603 -1.735 -0.955", "H 2.669 -2.527 0.056", "H 1.201 -3.183 -0.263", "H -0.821 -1.643 -0.297", "H -2.649 -1.016 -1.771", "H -2.535 0.086 -2.980", "H 0.263 2.277 0.499", "H 1.500 1.228 0.207", "H -1.789 2.006 0.448", "H -2.412 2.371 -1.045", "H -2.912 1.020 -0.271", "H 0.860 -3.380 2.207", "H 1.116 -0.188 -2.990", "H -1.556 -1.224 -2.972", "H -1.460 -0.563 0.704", "H 1.228 2.496 -0.836", "H 0.529 0.263 3.622", "H 0.290 2.058 -3.120"], "saddle 1": ["N 1.219 -1.326 0.876", "Al 0.854 0.603 1.508", "N 2.840 0.477 2.310", "N 1.743 1.258 -0.235", "N -0.903 0.649 0.499", "Al -1.576 -0.388 -1.042", "N -1.483 -2.006 -0.062", "N -1.550 -1.489 -2.794", "N -1.092 1.187 -2.294", "F 0.840 -0.673 -1.908", "O 0.756 2.380 2.072", "O 0.160 -0.153 3.063", "O -3.338 0.104 -1.095", "H 1.844 -1.397 0.071", "H 1.591 -1.928 1.613", "H 3.252 1.406 2.426", "H 2.818 0.055 3.241", "H 1.494 0.574 -0.982", "H 2.759 1.359 -0.223", "H 1.370 2.168 -0.513", "H -1.087 1.642 0.338", "H -1.844 -2.872 -0.461", "H -1.807 -1.977 0.906", "H -1.975 -1.057 -3.617", "H -0.543 -1.590 -2.970", "H -1.077 2.107 -1.849", "H -1.698 1.270 -3.114", "H -0.143 0.983 -2.623", "H 0.596 2.470 3.020", "H -3.900 -0.466 -0.554", "H 0.319 -1.739 0.548", "H -1.575 0.412 1.236", "H -1.957 -2.422 -2.706", "H 3.510 -0.070 1.763", "H -0.419 0.447 3.550"], "intermediate 1": ["N 2.951 -1.373 1.920", "Al 1.838 -0.182 0.526", "N 0.859 -1.986 0.158", "N 0.481 0.126 2.035", "N 0.574 0.790 -0.683", "Al -1.358 0.402 -1.147", "N -1.902 -0.354 0.551", "N -3.421 0.301 -1.826", "N -1.879 2.304 -0.333", "F -1.117 1.291 -2.749", "O 3.060 -0.672 -0.802", "O 2.769 1.338 1.106", "O -1.005 -1.269 -1.916", "H 3.449 -0.775 2.583", "H 2.405 -2.034 2.479", "H 1.514 -2.719 -0.122", "H 0.315 -2.364 0.936", "H 0.560 -0.458 2.869", "H 0.504 1.095 2.361", "H -0.475 -0.043 1.603", "H 1.028 0.817 -1.600", "H -2.755 0.044 0.949", "H 3.665 -1.924 1.437", "H -3.543 0.728 -2.747", "H -4.111 0.732 -1.206", "H -1.471 2.434 0.596", "H -1.526 3.066 -0.917", "H -2.883 2.466 -0.225", "H 3.345 0.081 -1.335", "H -0.556 -1.179 -2.766", "H -2.068 -1.362 0.531", "H 0.631 1.766 -0.380", "H -3.695 -0.679 -1.918", "H 0.198 -1.845 -0.630", "H 3.620 1.435 0.661"], "saddle 2": ["N 0.343 1.425 2.666", "Al 0.758 1.366 0.524", "N -1.295 1.277 0.297", "N 0.503 3.477 0.731", "N 0.837 -0.564 0.618", "Al -0.440 -2.111 -1.362", "N -0.648 -0.477 -2.591", "N -1.959 -1.521 -0.406", "N -0.150 -3.640 0.039", "F -1.015 -3.267 -2.584", "O 2.564 1.703 0.846", "O 0.836 1.610 -1.341", "O 1.346 -2.158 -1.751", "H -0.314 0.691 2.941", "H -0.016 2.296 3.067", "H -1.852 1.591 1.095", "H -1.610 1.830 -0.503", "H -0.412 3.788 1.066", "H 0.646 3.925 -0.176", "H 1.197 3.880 1.365", "H 0.096 -0.970 1.193", "H -1.610 -0.164 -2.739", "H -0.117 0.325 -2.185", "H -2.773 -1.285 -0.976", "H 1.215 1.222 3.160", "H 0.257 -3.290 0.910", "H -1.010 -4.133 0.295", "H 0.499 -4.345 -0.319", "H 3.094 0.896 0.865", "H 1.713 -1.573 -1.068", "H -0.252 -0.654 -3.517", "H 1.702 -0.922 1.031", "H -2.311 -2.092 0.364", "H -1.572 0.283 0.103", "H 1.748 1.579 -1.658"], "the products' complex": ["N -0.741 -2.128 0.741", "Al -0.365 -0.948 2.137", "N -1.705 0.428 1.366", "N 1.057 -2.331 2.887", "N -1.200 -0.928 3.784", "Al 0.270 0.841 -2.291", "N -0.507 2.673 -2.993", "N 0.861 1.885 -0.597", "N 1.010 -0.872 -1.395", "F -1.333 0.598 -1.438", "O 0.952 0.261 1.816", "O 1.922 1.240 -3.036", "O -0.313 -0.065 -3.803", "H -0.498 -3.117 0.810", "H -1.631 -2.073 0.246", "H -1.593 1.354 1.785", "H -1.590 0.540 0.345", "H 0.609 -3.195 3.206", "H 1.584 -1.970 3.686", "H 1.749 -2.609 2.186", "H -2.029 -0.385 4.016", "H -1.456 2.849 -2.651", "H -0.563 2.663 -4.014", "H 0.214 2.641 -0.361", "H -0.924 -1.467 4.603", "H 1.915 -0.716 -0.946", "H 1.174 -1.580 -2.114", "H 0.396 -1.312 -0.674", "H 1.857 -0.015 2.007", "H -1.210 -0.405 -3.698", "H 0.051 3.493 -2.745", "H 1.776 2.324 -0.722", "H 0.926 1.294 0.254", "H -2.678 0.158 1.527", "H 2.014 0.876 -3.926"], "intermediate 2": ["N -1.259 1.628 0.651", "Al -1.341 0.363 -0.826", "N -1.191 1.940 -2.299", "N -3.491 0.758 -0.947", "N 0.685 0.283 -0.871", "Al 1.940 -0.494 0.465", "N 0.734 0.050 2.029", "N 0.857 -2.254 0.317", "N 3.110 -1.524 1.912", "F 3.101 -1.127 -0.782", "O -1.513 -0.747 -2.342", "O -1.735 -1.113 0.280", "O 2.909 1.067 0.777", "H -2.146 1.903 1.080", "H -0.771 2.508 0.468", "H -0.826 2.811 -1.907", "H -2.078 2.178 -2.748", "H -3.947 0.211 -1.681", "H -3.942 0.494 -0.068", "H -3.741 1.736 -1.114", "H 0.937 -0.125 -1.775", "H 1.242 0.589 2.732", "H 0.282 -0.719 2.530", "H 0.990 -2.957 1.047", "H 1.055 -2.721 -0.571", "H 3.711 -2.219 1.460", "H 2.589 -2.020 2.640", "H 3.735 -0.875 2.395", "H -1.888 -1.602 -2.097", "H 3.574 1.213 0.092", "H -0.037 0.667 1.651", "H 1.000 1.253 -0.954", "H -0.150 -1.988 0.309", "H -0.557 1.671 -3.054", "H -1.839 -0.839 1.200"], "saddle 3": ["N -0.907 -2.473 0.189", "Al 0.053 -1.510 1.443", "N -1.712 -0.772 2.254", "N 1.827 -2.164 0.568", "N 0.548 0.317 1.075", "Al -0.288 1.582 -0.309", "N 1.319 1.504 -1.430", "N -1.268 2.822 -1.746", "N -1.108 0.030 -1.441", "F -1.888 1.531 0.609", "O 0.508 -2.130 3.069", "O 1.960 -0.897 -2.066", "O 0.250 3.123 0.607", "H -1.894 -2.701 0.306", "H -0.486 -3.195 -0.394", "H -2.016 0.037 1.689", "H -1.589 -0.433 3.211", "H 1.925 -1.785 -0.393", "H 2.662 -1.871 1.082", "H 1.881 -3.183 0.496", "H 1.554 0.391 0.912", "H 2.121 1.934 -0.962", "H 2.849 -0.858 -2.446", "H -2.239 2.991 -1.474", "H -0.817 3.738 -1.791", "H -1.039 -0.891 -0.960", "H -0.666 -0.082 -2.356", "H -2.103 0.185 -1.613", "H 1.344 -2.609 3.129", "H -0.359 3.334 1.326", "H 1.233 2.020 -2.310", "H 0.409 0.848 1.940", "H -1.293 2.464 -2.704", "H -2.481 -1.446 2.285", "H 1.707 0.151 -1.796"]}, "run_times": ["search by a learned potential (OrbMol-v2) plus a model of solvation (35 atoms): 990 s on 32 vCPUs (AMD EPYC).", "convergence of saddles, with the descents to their ends, by B3LYP-D4 in C-PCM water, in PySCF, 7 runs (35 atoms): 849 to 1,424 s each on 16 vCPUs (AMD EPYC, Intel Xeon).", "relaxation of the lowest candidates by B3LYP-D4 in C-PCM water, in PySCF, 7 runs (35 atoms): 255 to 971 s each on 16 vCPUs (AMD EPYC, Intel Xeon).", "search by a learned potential (OrbMol-v2) plus a model of solvation, 9 runs (11 to 35 atoms): 32 to 2,289 s each on 16 vCPUs (AMD EPYC, Intel Xeon).", "vibrations by B3LYP-D4 in C-PCM water, in PySCF, 8 runs (35 atoms): 789 to 1,997 s each on 32 vCPUs (AMD EPYC).", "def2-TZVPD single points in PySCF, in four functionals in SMD water, and in ωB97M-V also in C-PCM and a vacuum, 12 runs (35 atoms): 654 to 1,294 s each on 8 vCPUs (AMD EPYC, Intel Xeon).", "relaxation of the lowest candidates by B3LYP-D4 in C-PCM water, in PySCF, 2 runs (24 atoms): 136 to 383 s each on 8 vCPUs (AMD EPYC, Intel Xeon).", "vibrations by B3LYP-D4 in C-PCM water, in PySCF, 2 runs (24 atoms): 477 to 552 s each on 16 vCPUs (AMD EPYC).", "def2-TZVPD single points in PySCF, in four functionals in SMD water, and in ωB97M-V also in C-PCM and a vacuum, 7 runs (2 to 24 atoms): 11 to 845 s each on 4 vCPUs (AMD EPYC, Intel Xeon).", "relaxation of the lowest candidates by B3LYP-D4 in C-PCM water, in PySCF, 8 runs (2 to 14 atoms): 12 to 194 s each on 4 vCPUs (AMD EPYC, Intel Xeon).", "vibrations by B3LYP-D4 in C-PCM water, in PySCF, 5 runs (2 to 14 atoms): 7 to 267 s each on 4 vCPUs (AMD EPYC, Intel Xeon).", "search by a learned potential (OrbMol-v2) plus a model of solvation (2 atoms): 11 s on 4 vCPUs (AMD EPYC)."]}